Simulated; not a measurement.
{"formula": "BaMg2F7", "space_group": "Cmmm", "property": "magnetic ground state among collinear orders", "method": {"name": "r²SCAN", "program": "dft", "known_error": "On insulators without a U in our tests, it told rightly whether a magnet has a net moment or is an antiferromagnet in 124 of 135, missed measured ordered moments by 0.4 μB on average, and gave an order to 9 of 22 that really have none. Its competing phases and elements may have used any of our builds. Put on one zero, their energies agreed within 0.13 meV per atom in nine of ten, but about one magnetic run in fifty ended in another state."}, "notes": ["The moments are spins alone, and a site's is that within a sphere whose radius is about 0.4 of its atom's shortest bond.", "A label such as F1 counts that element's sites, in the structure's order.", "Where the moments lie on non-metals, the gap in r²SCAN can be far narrower than a hybrid functional's."], "caution": "Some of these results are doubtful; see the notes after them.", "structure": {"cell": {"a": 6.335, "b": 10.525, "c": 3.897}, "sites": [["Ba", "2a", 0, 0, 0], ["Mg", "4j", 0, 0.2946, 0.5], ["F", "2c", 0.5, 0, 0.5], ["F", "4i", 0, 0.2791, 0], ["F", "8q", 0.2023, 0.1337, 0.5]], "relaxed_in": "r²SCAN", "starting_structure": "a calculated one from the Alexandria database"}, "values": {"magnetic_order": "antiferromagnetic", "kind_of_order_is_decided_in_this_method": true, "net_moment_μB_per_formula_unit": 0.0, "site_moments_μB": {"F1": [0.59, -0.59], "F3": [0.08, -0.08]}, "list_of_orders": [{"order": "the ground state's order (spins opposed in all of the F1–F1 pairs at 3.90 Å and half at 6.14 Å)", "energy_meV_per_magnetic_atom": -2.2}, {"order": "spins opposed in none of the F1–F1 pairs at 3.90 Å and half at 6.14 Å", "energy_meV_per_magnetic_atom": -2.2}, {"order": "parallel spins", "energy_meV_per_magnetic_atom": 0}, {"order": "spins opposed in all of the F1–F1 pairs at 3.90 Å and none at 6.14 Å", "energy_meV_per_magnetic_atom": 0.4}]}, "ground_state": {"method": "r²SCAN", "program": "dft", "energy_above_hull_meV_per_atom": 97}, "notes_on_the_results": {"notes": ["By their coarse meshes of k-points, the list's energies can be several meV off.", "Spins are opposed in all of the F1–F1 pairs at 3.90 Å. The spins form alternating (111) layers, 3.2 Å apart.", "This is the lowest state found from seven collinear starts. The list's distances and energies, per magnetic atom, are from rougher runs with fewer k-points, on the structure relaxed from parallel spins. With the full k-points, and relaxed only where that promised a gain, this state lies 2.2 meV per magnetic atom below parallel spins. Relaxing this order promised next to no gain, so its structure is the one to which the parallel start relaxed. The list leaves out further states, from +1.9 up. The atoms that count as magnetic here are 1/7 of the F."]}}